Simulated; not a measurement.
{"formula": "SmCoGa4", "space_group": "Cmcm", "property": "orbital make-up of the electronic states", "method": {"name": "r²SCAN, with Löwdin's projections of the states", "program": "our DFT code", "known_error": "In our tests on 61 crystals, our DFT code and VASP agreed within 0.05 eV on a centre and 1 point on a share nine times in ten, but another choice of orbitals often changes a share by 10 to 60% of itself, and typically moves a centre by 0.1 eV, or by 0.3 for an early metal's d and 0.7 for a metal's p."}, "notes": ["Our DFT code projects the states on free atoms' orbitals, made orthogonal by Löwdin's method, and our own script averages over energy, so counts and shares are approximate.", "A shell's centre is the mean energy of the middle 80% of its filled states, over all its element's atoms, and its marks are the means around their 10% and 90% points. Its count includes its share of the bonds, so a formally empty shell has one too.", "Energies are from the Fermi level, and states are counted down to −12 eV, or −17 for Sm 5d, Ga 4s and Ga 4p. A shell may have gaps between its marks, so its centre is a mean and needn't be a level. Weight in a distant band can pull a mark far out, and the centre too.", "Densities of states are of both spins, and are converged to about 5%, except beside narrow peaks and in dips. Those at the Fermi level are averaged over about 0.1 eV, so beside a steep edge they take in its tail.", "The rest of the states lies in shells that aren't named, such as most elements' outer s, or in no orbital, as between the atoms. Most metals' empty p shells aren't projected on, so their neighbours' counts and shares take in part of that weight.", "The d shell of Sm is wide enough to take in part of the neighbours' states, so its weight in the filled states and at the Fermi level can be too high.", "The remaining notes are on the crystal's structure and ground state.", "Sm is calculated as trivalent, with its 4f electrons held in the core, so their moment and levels are left out. Its PAW file is pslibrary's, regenerated with an added f projector that was set by agreement with VASP.", "r²SCAN puts the magnetic metals Cr, Fe and Co too low in energy beside many of their compounds, so one that has been made can seem unstable, most of all where that element is among its competing phases."], "values": {"filled_shells": {"Sm 5d": {"electrons_per_atom": 2.4, "centre_eV": -2.69, "lower_mark_eV": -7.0, "upper_mark_eV": -0.6}, "Co 3d": {"electrons_per_atom": 8.0, "centre_eV": -1.55, "lower_mark_eV": -3.1, "upper_mark_eV": -0.6}, "Ga 4s": {"electrons_per_atom": 1.1, "centre_eV": -6.42, "lower_mark_eV": -9.7, "upper_mark_eV": -2.7}, "Ga 4p": {"electrons_per_atom": 2.0, "centre_eV": -3.45, "lower_mark_eV": -8.1, "upper_mark_eV": -0.8}}, "states_at_the_fermi_level_per_eV_per_atom": 0.32, "mean_states_per_eV_per_atom_in_ranges_from_the_fermi_level": {"−1.5 to 0 eV": 0.8, "−0.3 to 0 eV": 0.33, "0 to 0.3 eV": 0.31, "0 to 1.5 eV": 0.34}, "shares_at_the_fermi_level_percent": {"Ga 4p": 37, "Co 3d": 32, "Sm 5d": 18, "Ga 4s": 9, "the rest": 4}, "states_at_the_fermi_level_per_eV_per_atom_of_its_element": {"Sm 5d": 0.35, "Co 3d": 0.63, "Ga 4s": 0.043, "Ga 4p": 0.18}}, "structure": {"cell": {"a": 4.093, "b": 15.63, "c": 6.424}, "sites": [["Sm", "4c", 0, 0.3837, 0.25], ["Co", "4c", 0, 0.7229, 0.25], ["Ga", "4a", 0, 0, 0], ["Ga", "4c", 0, 0.5761, 0.25], ["Ga", "8f", 0, 0.1905, 0.052]], "relaxed_in": "r²SCAN", "starting_structure": "a measured one from the Crystallography Open Database"}, "ground_state": {"method": "r²SCAN", "program": "our DFT code", "energy_above_hull_meV_per_atom": 12, "magnetic_order_without_4f_moments": "none"}, "notes_on_the_results": {"notes": ["Within 1.5 eV of the Fermi level the density of states, per eV and atom and averaged over about 0.1 eV, is highest (1.45) at −1.15 eV. It stays above half of that from −1.43 to −0.58 eV. Within 1.5 eV of the Fermi level it is lowest (0.26) at +0.75 eV."]}, "run_times": {"this_property": ["Our DFT code, r²SCAN single point with density of states (12 atoms, 486 k-points, 2,890-point k-mesh for the density of states): 63 s on 16 vCPUs (AMD EPYC)."]}}